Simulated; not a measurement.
{"series": "dissociative adsorption, as the face changes (reaction: SiH₂I₂(g) → SiH₂I* + I*; crystal: Ge; cover of the other sites: H)", "what_changes": "the face", "about": "These values are gathered from the members' own records, and the series may have further members that aren't given here. A pair of members is compared in the methods that have both. The methods disagree on it if two put it in opposite orders, each by more than any stated margin, and it's otherwise too close to tell if one is within that margin. Signs are counted likewise. A percentage is null where the mean size is within the margin. Agreement between methods doesn't show that they're right.", "quantities": [{"quantity": "the barrier from the lowest earlier minimum on the surface to the saddle, in eV", "methods_and_checks": ["Plane-wave PAW DFT on slabs in the DFT code, with no zero-point terms. A learned potential proposed the structures, r²SCAN+rVV10 converged them, and any other method is a single point on those. This sort of step missed our check against measurements. Against 3 measured activation energies of hydrides' and HCl's sticking on Si(001) and Ge(001), with zero-point terms added and the lowest of our mechanisms for each, r²SCAN+rVV10 was off by 0.33 eV on average (98% of their mean size), and too low in each. On the same structures the error was 0.26 eV (77%) in HSE06-D3(BJ), 0.21 eV (62%) in rev-vdW-DF2, 0.19 eV (57%) in RPBE. An apparent activation energy of sticking is only a rough measure of the saddle's energy from the gas. RPBE has no dispersion term, so can put a state that dispersion binds, as it does a large adsorbed molecule, far too high. The methods' agreement is therefore also counted without it. A value “on a cluster” is a hybrid's on the slab, corrected to the named method on a cluster that is cut from it, and so isn't independent of that hybrid's."], "members": [{"member": "(001)-2×1, at the two atoms of one dimer (bare Ge and bare Ge)", "r²SCAN+rVV10": 0.13, "HSE06-D3(BJ)": 0.19, "rev-vdW-DF2": 0.21, "RPBE": 0.18, "ωB97M-V on a cluster": 0.29}, {"member": "(110), at two bonded surface atoms (bare Ge and bare Ge)", "r²SCAN+rVV10": 0.14, "HSE06-D3(BJ)": 0.14, "rev-vdW-DF2": 0.22, "RPBE": 0.23, "ωB97M-V on a cluster": 0.24}], "agreement": {"margin": 0.03, "all methods but RPBE and ωB97M-V on a cluster": {"on_each_member's_sign": {"agree": 2, "disagree": 0}, "on_each_pair's_order": {"agree": 0, "disagree": 0, "too_close_to_tell": 1}}, "all methods": {"on_each_member's_sign": {"agree": 2, "disagree": 0}, "on_each_pair's_order": {"agree": 0, "disagree": 1}}, "HSE06-D3(BJ) against r²SCAN+rVV10": {"on_each_member's_sign": {"agree": 2, "disagree": 0}, "on_each_pair's_order": {"agree": 0, "disagree": 0, "too_close_to_tell": 1}, "mean_difference": 0.03, "mean_absolute_difference_as_percent_of_the_mean_size": 22.2, "mean_absolute_difference_in_changes_between_members_as_percent_of_their_mean_size": null}, "rev-vdW-DF2 against r²SCAN+rVV10": {"on_each_member's_sign": {"agree": 2, "disagree": 0}, "on_each_pair's_order": {"agree": 0, "disagree": 0, "too_close_to_tell": 1}, "mean_difference": 0.08, "mean_absolute_difference_as_percent_of_the_mean_size": 59.3, "mean_absolute_difference_in_changes_between_members_as_percent_of_their_mean_size": null}, "RPBE against r²SCAN+rVV10": {"on_each_member's_sign": {"agree": 2, "disagree": 0}, "on_each_pair's_order": {"agree": 0, "disagree": 0, "too_close_to_tell": 1}, "mean_difference": 0.07, "mean_absolute_difference_as_percent_of_the_mean_size": 51.9, "mean_absolute_difference_in_changes_between_members_as_percent_of_their_mean_size": null}, "ωB97M-V on a cluster against r²SCAN+rVV10": {"on_each_member's_sign": {"agree": 2, "disagree": 0}, "on_each_pair's_order": {"agree": 0, "disagree": 0, "too_close_to_tell": 1}, "mean_difference": 0.13, "mean_absolute_difference_as_percent_of_the_mean_size": 96.3, "mean_absolute_difference_in_changes_between_members_as_percent_of_their_mean_size": null}}}, {"quantity": "the largest rise on the whole way from the reactants to the products, any desorption included, in eV", "methods_and_checks": ["Plane-wave PAW DFT on slabs in the DFT code, with no zero-point terms. A learned potential proposed the structures, r²SCAN+rVV10 converged them, and any other method is a single point on those. This sort of step missed our check against measurements. Against 3 measured activation energies of hydrides' and HCl's sticking on Si(001) and Ge(001), with zero-point terms added and the lowest of our mechanisms for each, r²SCAN+rVV10 was off by 0.33 eV on average (98% of their mean size), and too low in each. On the same structures the error was 0.26 eV (77%) in HSE06-D3(BJ), 0.21 eV (62%) in rev-vdW-DF2, 0.19 eV (57%) in RPBE. An apparent activation energy of sticking is only a rough measure of the saddle's energy from the gas. RPBE has no dispersion term, so can put a state that dispersion binds, as it does a large adsorbed molecule, far too high. The methods' agreement is therefore also counted without it. A value “on a cluster” is a hybrid's on the slab, corrected to the named method on a cluster that is cut from it, and so isn't independent of that hybrid's."], "members": [{"member": "(001)-2×1, at the two atoms of one dimer (bare Ge and bare Ge)", "r²SCAN+rVV10": 0.13, "HSE06-D3(BJ)": 0.19, "rev-vdW-DF2": 0.21, "RPBE": 0.18, "ωB97M-V on a cluster": 0.29}, {"member": "(110), at two bonded surface atoms (bare Ge and bare Ge)", "r²SCAN+rVV10": 0.14, "HSE06-D3(BJ)": 0.14, "rev-vdW-DF2": 0.22, "RPBE": 0.44, "ωB97M-V on a cluster": 0.24}], "agreement": {"margin": 0.03, "all methods but RPBE and ωB97M-V on a cluster": {"on_each_member's_sign": {"agree": 2, "disagree": 0}, "on_each_pair's_order": {"agree": 0, "disagree": 0, "too_close_to_tell": 1}}, "all methods": {"on_each_member's_sign": {"agree": 2, "disagree": 0}, "on_each_pair's_order": {"agree": 0, "disagree": 1}}, "HSE06-D3(BJ) against r²SCAN+rVV10": {"on_each_member's_sign": {"agree": 2, "disagree": 0}, "on_each_pair's_order": {"agree": 0, "disagree": 0, "too_close_to_tell": 1}, "mean_difference": 0.03, "mean_absolute_difference_as_percent_of_the_mean_size": 22.2, "mean_absolute_difference_in_changes_between_members_as_percent_of_their_mean_size": null}, "rev-vdW-DF2 against r²SCAN+rVV10": {"on_each_member's_sign": {"agree": 2, "disagree": 0}, "on_each_pair's_order": {"agree": 0, "disagree": 0, "too_close_to_tell": 1}, "mean_difference": 0.08, "mean_absolute_difference_as_percent_of_the_mean_size": 59.3, "mean_absolute_difference_in_changes_between_members_as_percent_of_their_mean_size": null}, "RPBE against r²SCAN+rVV10": {"on_each_member's_sign": {"agree": 2, "disagree": 0}, "on_each_pair's_order": {"agree": 0, "disagree": 0, "too_close_to_tell": 1}, "mean_difference": 0.175, "mean_absolute_difference_as_percent_of_the_mean_size": 129.6, "mean_absolute_difference_in_changes_between_members_as_percent_of_their_mean_size": null}, "ωB97M-V on a cluster against r²SCAN+rVV10": {"on_each_member's_sign": {"agree": 2, "disagree": 0}, "on_each_pair's_order": {"agree": 0, "disagree": 0, "too_close_to_tell": 1}, "mean_difference": 0.13, "mean_absolute_difference_as_percent_of_the_mean_size": 96.3, "mean_absolute_difference_in_changes_between_members_as_percent_of_their_mean_size": null}}}, {"quantity": "the saddle's energy from the gas, in eV", "methods_and_checks": ["Plane-wave PAW DFT on slabs in the DFT code, with no zero-point terms. A learned potential proposed the structures, r²SCAN+rVV10 converged them, and any other method is a single point on those. This sort of step missed our check against measurements. Against 3 measured activation energies of hydrides' and HCl's sticking on Si(001) and Ge(001), with zero-point terms added and the lowest of our mechanisms for each, r²SCAN+rVV10 was off by 0.33 eV on average (98% of their mean size), and too low in each. On the same structures the error was 0.26 eV (77%) in HSE06-D3(BJ), 0.21 eV (62%) in rev-vdW-DF2, 0.19 eV (57%) in RPBE. An apparent activation energy of sticking is only a rough measure of the saddle's energy from the gas. RPBE has no dispersion term, so can put a state that dispersion binds, as it does a large adsorbed molecule, far too high. The methods' agreement is therefore also counted without it. A value “on a cluster” is a hybrid's on the slab, corrected to the named method on a cluster that is cut from it, and so isn't independent of that hybrid's."], "members": [{"member": "(001)-2×1, at the two atoms of one dimer (bare Ge and bare Ge)", "r²SCAN+rVV10": -0.53, "HSE06-D3(BJ)": -0.74, "rev-vdW-DF2": -0.4, "RPBE": 0.15, "ωB97M-V on a cluster": -0.54}, {"member": "(110), at two bonded surface atoms (bare Ge and bare Ge)", "r²SCAN+rVV10": -0.43, "HSE06-D3(BJ)": -0.66, "rev-vdW-DF2": -0.26, "RPBE": 0.44, "ωB97M-V on a cluster": -0.48}], "agreement": {"margin": 0.03, "all methods but RPBE and ωB97M-V on a cluster": {"on_each_member's_sign": {"agree": 2, "disagree": 0}, "on_each_pair's_order": {"agree": 1, "disagree": 0}}, "all methods": {"on_each_member's_sign": {"agree": 0, "disagree": 2}, "on_each_pair's_order": {"agree": 1, "disagree": 0}}, "HSE06-D3(BJ) against r²SCAN+rVV10": {"on_each_member's_sign": {"agree": 2, "disagree": 0}, "on_each_pair's_order": {"agree": 1, "disagree": 0}, "mean_difference": -0.22, "mean_absolute_difference_as_percent_of_the_mean_size": 45.8, "mean_absolute_difference_in_changes_between_members_as_percent_of_their_mean_size": 20.0}, "rev-vdW-DF2 against r²SCAN+rVV10": {"on_each_member's_sign": {"agree": 2, "disagree": 0}, "on_each_pair's_order": {"agree": 1, "disagree": 0}, "mean_difference": 0.15, "mean_absolute_difference_as_percent_of_the_mean_size": 31.2, "mean_absolute_difference_in_changes_between_members_as_percent_of_their_mean_size": 40.0}, "RPBE against r²SCAN+rVV10": {"on_each_member's_sign": {"agree": 0, "disagree": 2}, "on_each_pair's_order": {"agree": 1, "disagree": 0}, "mean_difference": 0.775, "mean_absolute_difference_as_percent_of_the_mean_size": 161.5, "mean_absolute_difference_in_changes_between_members_as_percent_of_their_mean_size": 190.0}, "ωB97M-V on a cluster against r²SCAN+rVV10": {"on_each_member's_sign": {"agree": 2, "disagree": 0}, "on_each_pair's_order": {"agree": 1, "disagree": 0}, "mean_difference": -0.03, "mean_absolute_difference_as_percent_of_the_mean_size": 6.2, "mean_absolute_difference_in_changes_between_members_as_percent_of_their_mean_size": 40.0}}}, {"quantity": "the adsorption energy, in eV", "methods_and_checks": ["Plane-wave PAW DFT on slabs in the DFT code, with no zero-point terms. A learned potential proposed the structures, r²SCAN+rVV10 converged them, and any other method is a single point on those. This sort of step missed our check against measurements. Against 3 measured activation energies of hydrides' and HCl's sticking on Si(001) and Ge(001), with zero-point terms added and the lowest of our mechanisms for each, r²SCAN+rVV10 was off by 0.33 eV on average (98% of their mean size), and too low in each. On the same structures the error was 0.26 eV (77%) in HSE06-D3(BJ), 0.21 eV (62%) in rev-vdW-DF2, 0.19 eV (57%) in RPBE. An apparent activation energy of sticking is only a rough measure of the saddle's energy from the gas. RPBE has no dispersion term, so can put a state that dispersion binds, as it does a large adsorbed molecule, far too high. The methods' agreement is therefore also counted without it. A value “on a cluster” is a hybrid's on the slab, corrected to the named method on a cluster that is cut from it, and so isn't independent of that hybrid's."], "members": [{"member": "(001)-2×1, at the two atoms of one dimer (bare Ge and bare Ge)", "r²SCAN+rVV10": -0.66, "HSE06-D3(BJ)": -0.92, "rev-vdW-DF2": -0.61, "RPBE": 0.2, "ωB97M-V on a cluster": -0.84}, {"member": "(110), at two bonded surface atoms (bare Ge and bare Ge)", "r²SCAN+rVV10": -0.57, "HSE06-D3(BJ)": -0.8, "rev-vdW-DF2": -0.48, "RPBE": 0.21, "ωB97M-V on a cluster": -0.72}], "agreement": {"margin": 0.03, "all methods but RPBE and ωB97M-V on a cluster": {"on_each_member's_sign": {"agree": 2, "disagree": 0}, "on_each_pair's_order": {"agree": 1, "disagree": 0}}, "all methods": {"on_each_member's_sign": {"agree": 0, "disagree": 2}, "on_each_pair's_order": {"agree": 0, "disagree": 0, "too_close_to_tell": 1}}, "HSE06-D3(BJ) against r²SCAN+rVV10": {"on_each_member's_sign": {"agree": 2, "disagree": 0}, "on_each_pair's_order": {"agree": 1, "disagree": 0}, "mean_difference": -0.245, "mean_absolute_difference_as_percent_of_the_mean_size": 39.8, "mean_absolute_difference_in_changes_between_members_as_percent_of_their_mean_size": 33.3}, "rev-vdW-DF2 against r²SCAN+rVV10": {"on_each_member's_sign": {"agree": 2, "disagree": 0}, "on_each_pair's_order": {"agree": 1, "disagree": 0}, "mean_difference": 0.07, "mean_absolute_difference_as_percent_of_the_mean_size": 11.4, "mean_absolute_difference_in_changes_between_members_as_percent_of_their_mean_size": 44.4}, "RPBE against r²SCAN+rVV10": {"on_each_member's_sign": {"agree": 0, "disagree": 2}, "on_each_pair's_order": {"agree": 0, "disagree": 0, "too_close_to_tell": 1}, "mean_difference": 0.82, "mean_absolute_difference_as_percent_of_the_mean_size": 133.3, "mean_absolute_difference_in_changes_between_members_as_percent_of_their_mean_size": 88.9}, "ωB97M-V on a cluster against r²SCAN+rVV10": {"on_each_member's_sign": {"agree": 2, "disagree": 0}, "on_each_pair's_order": {"agree": 1, "disagree": 0}, "mean_difference": -0.165, "mean_absolute_difference_as_percent_of_the_mean_size": 26.8, "mean_absolute_difference_in_changes_between_members_as_percent_of_their_mean_size": 33.3}}}, {"quantity": "the reaction energy, in eV", "methods_and_checks": ["Plane-wave PAW DFT on slabs in the DFT code, with no zero-point terms. A learned potential proposed the structures, r²SCAN+rVV10 converged them, and any other method is a single point on those. This sort of step missed our check against measurements. Against 3 measured activation energies of hydrides' and HCl's sticking on Si(001) and Ge(001), with zero-point terms added and the lowest of our mechanisms for each, r²SCAN+rVV10 was off by 0.33 eV on average (98% of their mean size), and too low in each. On the same structures the error was 0.26 eV (77%) in HSE06-D3(BJ), 0.21 eV (62%) in rev-vdW-DF2, 0.19 eV (57%) in RPBE. An apparent activation energy of sticking is only a rough measure of the saddle's energy from the gas. RPBE has no dispersion term, so can put a state that dispersion binds, as it does a large adsorbed molecule, far too high. The methods' agreement is therefore also counted without it. A value “on a cluster” is a hybrid's on the slab, corrected to the named method on a cluster that is cut from it, and so isn't independent of that hybrid's."], "members": [{"member": "(001)-2×1, at the two atoms of one dimer (bare Ge and bare Ge)", "r²SCAN+rVV10": -2.16, "HSE06-D3(BJ)": -2.45, "rev-vdW-DF2": -1.81, "RPBE": -1.11, "ωB97M-V on a cluster": -2.34}, {"member": "(110), at two bonded surface atoms (bare Ge and bare Ge)", "r²SCAN+rVV10": -2.11, "HSE06-D3(BJ)": -2.45, "rev-vdW-DF2": -1.71, "RPBE": -0.76, "ωB97M-V on a cluster": -2.36}], "agreement": {"margin": 0.03, "all methods but RPBE and ωB97M-V on a cluster": {"on_each_member's_sign": {"agree": 2, "disagree": 0}, "on_each_pair's_order": {"agree": 0, "disagree": 0, "too_close_to_tell": 1}}, "all methods": {"on_each_member's_sign": {"agree": 2, "disagree": 0}, "on_each_pair's_order": {"agree": 0, "disagree": 0, "too_close_to_tell": 1}}, "HSE06-D3(BJ) against r²SCAN+rVV10": {"on_each_member's_sign": {"agree": 2, "disagree": 0}, "on_each_pair's_order": {"agree": 0, "disagree": 0, "too_close_to_tell": 1}, "mean_difference": -0.315, "mean_absolute_difference_as_percent_of_the_mean_size": 14.8, "mean_absolute_difference_in_changes_between_members_as_percent_of_their_mean_size": 100.0}, "rev-vdW-DF2 against r²SCAN+rVV10": {"on_each_member's_sign": {"agree": 2, "disagree": 0}, "on_each_pair's_order": {"agree": 1, "disagree": 0}, "mean_difference": 0.375, "mean_absolute_difference_as_percent_of_the_mean_size": 17.6, "mean_absolute_difference_in_changes_between_members_as_percent_of_their_mean_size": 100.0}, "RPBE against r²SCAN+rVV10": {"on_each_member's_sign": {"agree": 2, "disagree": 0}, "on_each_pair's_order": {"agree": 1, "disagree": 0}, "mean_difference": 1.2, "mean_absolute_difference_as_percent_of_the_mean_size": 56.2, "mean_absolute_difference_in_changes_between_members_as_percent_of_their_mean_size": 600.0}, "ωB97M-V on a cluster against r²SCAN+rVV10": {"on_each_member's_sign": {"agree": 2, "disagree": 0}, "on_each_pair's_order": {"agree": 0, "disagree": 0, "too_close_to_tell": 1}, "mean_difference": -0.215, "mean_absolute_difference_as_percent_of_the_mean_size": 10.1, "mean_absolute_difference_in_changes_between_members_as_percent_of_their_mean_size": 140.0}}}]}